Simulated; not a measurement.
{"material": "P6₃/mmc Zr(0001) on P6₃/mmc MnAs(10-11)", "family": "joints between two conductors", "design": {"substrate": "MnAs", "film": "Zr", "fit": 1}, "method": "One abrupt interface between two stoichiometric slabs in vacuum, at 0 K, with the film strained to the substrate. Indices are on the axes of each space group's standard setting. Each crystal was relaxed beforehand in r²SCAN+rVV10 in VASP. The learned potential PET-MAD ranked its faces and endings, and with D3 chose the arrangement, and but for magnetic metals and some other magnets set the film's thinning and inner displacements and each slab's far face, which DFT holds as they are. r²SCAN+rVV10 in our DFT code (PAW, 480 eV, dipole correction) relaxed up to 6 Å on each side of the interface, and the same atoms of each slab alone, for up to three pairs of endings. The values are those of the pair with the highest work of separation less the cost of its two cuts, which is the potential's less what the bare slabs gain in DFT.", "check_against_measurements": {"summary": "The works were compared with published values for 30 pairs. The 6 pairs of solid elements, whose values rest on estimated surface energies, were 0.27 J/m² off (root mean square), but the 24 of a metal on a carbide, nitride or boride, mostly measured as liquid drops and then raised by 28% (the median by which the solid metals' calculated surface energies exceed their liquids' measured surface tensions), were 1.3 J/m² too high on average, and their differences hardly beat predicting none (1.15 against 1.26 J/m²). The work functions of 41 faces, nearly all of elements, were 0.31 eV off, and 0.11 eV too low on average. Works between other compounds, and the distance, are unchecked. About a fifth of the library was added after this comparison: most of its magnets, ordered alloys and semimetals, every crystal of over 24 atoms, and those with Pr, Nd or a noble gas.", "properties": {"work of separation": {"bar": "missed, with an error in a change of 1.18 J/m², against a bar of 0.45 and 1.44 for predicting no change", "least_change_taken_as_resolved": "1.45 J/m²"}, "contact potential": {"bar": "missed, with an error in a change of 0.41 eV, against a bar of 0.30 and 0.82 for predicting no change", "least_change_taken_as_resolved": "0.45 eV"}}}, "warnings": ["r²SCAN often makes a magnetic metal's moments too large, as it may MnAs's.", "Nothing tests how far the two crystals would react in time, or whether this interface could be grown. Other faces, endings or oxygen contents can give very different values."], "substrate": {"formula": "MnAs", "space_group": "P6_3/mmc", "lattice_lengths_A": [3.736, 3.736, 5.686], "face": "(10-11)", "cells_in_the_ending": 1, "outer_planes_before_relaxing": "MnAs, As at 0.5 Å, Mn at 1.6 Å, MnAs at 2.9 Å", "on_the_relaxed_bare_face": "each element's outermost atom lies at a depth of 0.0 Å for As and 0.4 Å for Mn", "bare_work_function_eV": 4.9}, "film": {"formula": "Zr", "space_group": "P6_3/mmc", "lattice_lengths_A": [3.236, 3.236, 5.14], "face": "(0001)", "cells_in_the_ending": 1, "outer_planes_before_relaxing": "Zr, Zr at 2.6 Å", "note": "The lattice lengths are the unstrained crystal's, and the bare levels the strained film's.", "bare_work_function_eV": 4.39}, "fit": "8 cells of Zr(0001) on 3 of MnAs(10-11), with [14-50] along [1-10-1], in 73.3 Å² and 100 atoms; the film is strained by +1.1% and +0.0% in the plane and −0.3% along its normal", "values": {"work_of_separation_J_per_m2": 3.3, "shortest_distance_across_A": 2.58, "contact_potential_eV": -0.51}, "standard_errors": {}, "definitions": {"work_of_separation_J_per_m2": "The energy to part the interface into two relaxed slabs, with the film still strained.", "shortest_distance_across_A": "The shortest distance between an atom of the substrate and one of the film.", "contact_potential_eV": "The film's work function less the substrate's, on the bare faces that join."}, "search": ["the learned potential PET-MAD, with D3's dispersion, relaxed 32 placings of 2 pairs of endings, and has a work of separation of 3.79 J/m² for this one", "MnAs ends, before relaxing and in one cell of its face, in MnAs, As at 0.5 Å, Mn at 1.6 Å, MnAs at 2.9 Å", "Zr ends, before relaxing and in one cell of its face, in Zr, Zr at 2.6 Å", "the potential has no spin, and was given V in place of Mn", "in the search, magnetic MnAs kept its bulk's structure throughout"], "other_endings": ["in the same DFT with MnAs ending in Mn, MnAs at 1.3 Å, As at 1.6 Å, Mn at 2.8 Å, which ranks 0.32 J/m² behind: contact potential +0.89 eV and work of separation 2.89 J/m², with a bare work function of 3.50 eV for MnAs and Zr–Mn nearest across (its joined cell's furthest atom, of Zr, moved 1.12 Å)"], "bonding": "shortest distance across 2.58 Å (Zr–As, the film's atom first); contacts within 1.17 times their covalent radii and 0.7 Å of both atoms' shortest: Zr–As 20.5 per nm² at 2.58–3.17 Å, Zr–Mn 5.5 per nm² at 2.81–2.99 Å", "magnetism": ["bulk MnAs is ferromagnetic, with 3.8 µB on Mn and 3.6 µB for each formula unit, which came lowest from 6 collinear starts in VASP's r²SCAN before it was relaxed, by 61 meV for each magnetic atom; longer and non-collinear orders weren't tried, and the real crystal's may differ", "in our DFT code's spheres, which differ from VASP's, its magnetic atoms nearest the interface have 3.4 to 3.5 µB on Mn, against 3.7 µB on Mn at the bare face; inside the slab they have 3.7 µB on Mn", "with spins started as in the bulk, the joined cell has 111.9 µB, and its parts 111.5"], "moments_of_the_structures_atoms_bohr_magnetons": [4.25, -0.17, 3.84, -0.14, 3.66, -0.17, 3.69, -0.17, 3.7, -0.16, 3.69, -0.17, 3.67, -0.16, 3.77, -0.15, 3.77, -0.09, 3.38, -0.07, 4.25, -0.17, 3.84, -0.14, 3.65, -0.18, 3.69, -0.17, 3.69, -0.16, 3.68, -0.17, 3.62, -0.18, 3.57, -0.15, 3.67, -0.14, 3.37, -0.11, 4.25, -0.17, 3.84, -0.14, 3.66, -0.17, 3.7, -0.17, 3.69, -0.17, 3.69, -0.17, 3.67, -0.17, 3.75, -0.15, 3.72, -0.1, 3.46, -0.07, -0.22, 0.02, 0.0, 0.02, -0.01, -0.25, 0.03, -0.01, 0.01, -0.14, 0.26, -0.02, 0.0, -0.01, -0.13, 0.13, -0.01, 0.02, 0.02, -0.02, -0.11, -0.0, 0.0, -0.01, 0.01, 0.12, -0.0, 0.01, 0.01, 0.01, 0.22, -0.02, -0.0, 0.04, -0.09, -0.12, 0.01, 0.01, 0.03, -0.09], "structure": {"cell_A": [[-5.604, -6.542, 0.0], [5.604, -6.542, 0.0], [0.0, 0.0, 38.4]], "symbols": "Mn As Mn As Mn As Mn As Mn As Mn As Mn As Mn As Mn As Mn As Mn As Mn As Mn As Mn As Mn As Mn As Mn As Mn As Mn As Mn As Mn As Mn As Mn As Mn As Mn As Mn As Mn As Mn As Mn As Mn As Zr Zr Zr Zr Zr Zr Zr Zr Zr Zr Zr Zr Zr Zr Zr Zr Zr Zr Zr Zr Zr Zr Zr Zr Zr Zr Zr Zr Zr Zr Zr Zr Zr Zr Zr Zr Zr Zr Zr Zr", "substrate_atoms": 60, "positions_from_the_learned_potential_A": [[0.0, -1.46, 6.67], [-1.87, -5.7, 7.84], [0.0, -3.93, 8.07], [3.74, -8.7, 8.31], [0.0, -6.4, 9.48], [0.0, -4.1, 10.65], [-1.87, -2.33, 10.89], [-0.0, -0.56, 11.12], [-1.87, -4.8, 12.29], [-1.87, -2.5, 13.46], [0.0, -0.73, 13.7], [-0.0, -5.5, 13.93], [0.0, -3.2, 15.1], [0.0, -0.9, 16.28], [0.0, -5.67, 16.51], [-1.87, -3.9, 16.74], [3.74, -8.14, 17.92], [0.0, -5.84, 19.09], [-1.87, -4.07, 19.32], [-0.0, -2.3, 19.56], [-1.87, -8.0, 6.67], [1.87, -5.7, 7.84], [-1.87, -10.47, 8.07], [-3.74, -8.7, 8.31], [3.74, -6.4, 9.48], [-1.87, -10.64, 10.65], [1.87, -2.33, 10.89], [-1.87, -7.1, 11.12], [1.87, -4.8, 12.29], [1.87, -2.5, 13.46], [-1.87, -7.27, 13.7], [3.74, -5.5, 13.93], [-1.87, -9.74, 15.1], [-1.87, -7.44, 16.28], [3.74, -5.67, 16.51], [1.87, -3.9, 16.74], [-3.74, -8.14, 17.92], [3.74, -5.84, 19.09], [1.87, -4.07, 19.32], [-1.87, -8.84, 19.56], [1.87, -8.0, 6.67], [0.0, -12.24, 7.84], [1.87, -10.47, 8.07], [-0.0, -8.7, 8.31], [-3.74, -6.4, 9.48], [1.87, -10.64, 10.65], [0.0, -8.87, 10.89], [1.87, -7.1, 11.12], [0.0, -11.34, 12.29], [0.0, -9.04, 13.46], [1.87, -7.27, 13.7], [-3.74, -5.5, 13.93], [1.87, -9.74, 15.1], [1.87, -7.44, 16.28], [-3.74, -5.67, 16.51], [-0.0, -10.44, 16.74], [0.0, -8.14, 17.92], [-3.74, -5.84, 19.09], [0.0, -10.61, 19.32], [1.87, -8.84, 19.56], [3.77, -5.83, 31.73], [1.89, -5.84, 29.31], [3.78, -5.83, 26.71], [1.92, -5.8, 24.14], [3.78, -5.68, 21.67], [0.97, -4.2, 31.73], [-0.91, -4.2, 29.31], [0.98, -4.2, 26.71], [-1.05, -4.22, 24.1], [0.55, -4.23, 21.57], [0.97, -10.74, 31.73], [-0.91, -10.74, 29.31], [0.98, -10.74, 26.71], [-0.81, -10.85, 24.31], [1.29, -10.78, 21.59], [-1.83, -9.1, 31.73], [1.89, -2.56, 29.31], [-1.82, -9.1, 26.71], [1.79, -2.58, 24.19], [-1.77, -9.36, 22.04], [-4.63, -7.47, 31.73], [4.69, -7.47, 29.31], [-4.63, -7.47, 26.71], [4.74, -7.48, 24.14], [-4.57, -7.42, 21.49], [0.97, -7.47, 31.73], [-0.91, -7.47, 29.31], [0.98, -7.47, 26.71], [-0.87, -7.35, 24.14], [0.87, -7.4, 21.49], [-1.83, -5.83, 31.73], [-3.71, -5.84, 29.31], [-1.82, -5.83, 26.71], [-3.65, -5.91, 24.12], [-1.87, -6.23, 21.2], [-1.83, -2.56, 31.73], [1.89, -9.11, 29.31], [-1.82, -2.56, 26.71], [1.84, -9.01, 24.14], [-1.88, -2.28, 21.58]], "relaxed_positions_A": [[0.0, -1.46, 6.67], [-1.87, -5.7, 7.84], [0.0, -3.93, 8.07], [3.74, -8.7, 8.31], [0.0, -6.4, 9.48], [0.0, -4.1, 10.65], [-1.87, -2.33, 10.89], [0.0, -0.56, 11.12], [-1.87, -4.8, 12.29], [-1.87, -2.5, 13.46], [0.0, -0.73, 13.7], [0.0, -5.5, 13.93], [0.0, -3.22, 15.07], [-0.02, -0.89, 16.26], [0.05, -5.67, 16.56], [-1.86, -3.96, 16.69], [3.75, -8.24, 17.92], [0.13, -5.91, 19.34], [-1.86, -4.33, 19.17], [0.0, -2.64, 19.55], [-1.87, -8.0, 6.67], [1.87, -5.7, 7.84], [-1.87, -10.47, 8.07], [-3.74, -8.7, 8.31], [3.74, -6.4, 9.48], [-1.87, -10.64, 10.65], [1.87, -2.33, 10.89], [-1.87, -7.1, 11.12], [1.87, -4.8, 12.29], [1.87, -2.5, 13.46], [-1.87, -7.27, 13.7], [3.74, -5.5, 13.93], [-1.86, -9.71, 15.1], [-1.87, -7.4, 16.28], [3.73, -5.65, 16.5], [1.88, -3.86, 16.68], [-3.81, -8.11, 17.93], [3.73, -5.91, 18.97], [2.06, -4.13, 19.16], [-1.9, -8.69, 19.46], [1.87, -8.0, 6.67], [0.0, -12.24, 7.84], [1.87, -10.47, 8.07], [0.0, -8.7, 8.31], [-3.74, -6.4, 9.48], [1.87, -10.64, 10.65], [0.0, -8.87, 10.89], [1.87, -7.1, 11.12], [0.0, -11.34, 12.29], [0.0, -9.04, 13.46], [1.87, -7.27, 13.7], [-3.74, -5.5, 13.93], [1.86, -9.76, 15.09], [1.9, -7.45, 16.27], [-3.78, -5.66, 16.57], [-0.02, -10.41, 16.7], [0.07, -8.12, 17.94], [-3.82, -5.91, 19.32], [-0.17, -10.67, 19.19], [1.9, -9.18, 19.53], [3.76, -6.06, 31.75], [1.88, -6.06, 29.33], [3.77, -6.06, 26.73], [1.92, -6.06, 24.09], [3.83, -5.97, 21.59], [0.96, -4.43, 31.75], [-0.92, -4.43, 29.33], [0.97, -4.43, 26.73], [-1.03, -4.47, 24.11], [0.8, -4.42, 21.66], [0.96, -10.97, 31.75], [-0.92, -10.97, 29.33], [0.97, -10.97, 26.73], [-0.88, -11.05, 24.27], [1.1, -10.98, 21.71], [-1.84, -9.33, 31.75], [1.88, -2.79, 29.33], [-1.83, -9.33, 26.73], [1.78, -2.76, 24.17], [-1.81, -9.55, 21.89], [-4.64, -7.7, 31.75], [4.68, -7.7, 29.33], [-4.63, -7.7, 26.73], [4.74, -7.67, 24.12], [-4.54, -7.67, 21.5], [0.96, -7.7, 31.75], [-0.92, -7.7, 29.33], [0.97, -7.7, 26.73], [-0.88, -7.61, 24.12], [0.93, -7.72, 21.54], [-1.84, -6.06, 31.75], [-3.72, -6.06, 29.33], [-1.83, -6.06, 26.73], [-3.66, -6.13, 24.12], [-1.83, -6.2, 21.43], [-1.84, -2.79, 31.75], [1.88, -9.33, 29.33], [-1.83, -2.79, 26.73], [1.84, -9.26, 24.19], [-1.86, -2.68, 21.67]], "largest_force_eV_per_A": 0.068}, "run_times": ["structure search with the learned potential PET-MAD and D3 (100 atoms): 137 s on 16 vCPUs (Intel Xeon).", "r²SCAN+rVV10 relaxation of a slab in our DFT code, 6 runs (60 to 100 atoms): 112 to 4,699 s each on 16 vCPUs (AMD EPYC, Intel Xeon).", "r²SCAN+rVV10 single point of a slab in our DFT code (100 atoms): 6,939 s on 60 vCPUs (Intel Xeon).", "r²SCAN+rVV10 single point of a slab in our DFT code, 2 runs (60 atoms): 152 to 214 s each on 16 vCPUs (AMD EPYC, Intel Xeon).", "r²SCAN+rVV10 relaxation of a slab in our DFT code (40 atoms): 100 s on 16 vCPUs (Intel Xeon).", "r²SCAN+rVV10 single point of a slab in our DFT code (40 atoms): 89 s on 16 vCPUs (Intel Xeon).", "r²SCAN+rVV10 single point of a slab in our DFT code (100 atoms): 1,118 s on 60 vCPUs (Intel Xeon)."]}